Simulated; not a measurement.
{"formula": "Sc2MoRu3", "space_group": "Cmmm", "property": "orbital make-up of the electronic states", "method": {"name": "r²SCAN, with Löwdin's projections of the states", "program": "our DFT code", "known_error": "In our tests on 61 crystals, our DFT code and VASP agreed within 0.05 eV on a centre and 1 point on a share nine times in ten, but another choice of orbitals often changes a share by 10 to 60% of itself, and typically moves a centre by 0.1 eV, or by 0.3 for an early metal's d and 0.7 for a metal's p."}, "notes": ["Our DFT code projects the states on free atoms' orbitals, made orthogonal by Löwdin's method, and our own script averages over energy, so counts and shares are approximate.", "A shell's centre is the mean energy of the middle 80% of its filled states, over all its element's atoms, and its marks are the means around their 10% and 90% points. Its count includes its share of the bonds, so a formally empty shell has one too.", "Energies are from the Fermi level, and states are counted down to −12 eV, or −17 for Sc 3d and Mo 4d. A shell may have gaps between its marks, so its centre is a mean and needn't be a level. Weight in a distant band can pull a mark far out, and the centre too.", "Densities of states are of both spins, and are converged to about 5%, except beside narrow peaks and in dips. Those at the Fermi level are averaged over about 0.1 eV, so beside a steep edge they take in its tail.", "The rest of the states lies in shells that aren't named, such as most elements' outer s, or in no orbital, as between the atoms. Most metals' empty p shells aren't projected on, so their neighbours' counts and shares take in part of that weight.", "The d shell of Sc is wide enough to take in part of the neighbours' states, so its weight in the filled states and at the Fermi level can be too high."], "structure": {"cell": {"a": 4.497, "b": 13.391, "c": 3.136}, "sites": [["Sc", "4i", 0, 0.333, 0], ["Mo", "2a", 0, 0, 0], ["Ru", "2c", 0.5, 0, 0.5], ["Ru", "4j", 0, 0.1574, 0.5]], "relaxed_in": "r²SCAN", "starting_structure": "a calculated one from the Alexandria database"}, "values": {"filled_shells": {"Sc 3d": {"electrons_per_atom": 1.8, "centre_eV": -2.45, "lower_mark_eV": -4.3, "upper_mark_eV": -0.9}, "Mo 4d": {"electrons_per_atom": 5.0, "centre_eV": -3.41, "lower_mark_eV": -4.8, "upper_mark_eV": -1.0}, "Ru 4d": {"electrons_per_atom": 7.4, "centre_eV": -2.71, "lower_mark_eV": -4.4, "upper_mark_eV": -1.3}}, "states_at_the_fermi_level_per_eV_per_atom": 0.37, "mean_states_per_eV_per_atom_in_ranges_from_the_fermi_level": {"−1.5 to 0 eV": 0.67, "−0.3 to 0 eV": 0.33, "0 to 0.3 eV": 0.43, "0 to 1.5 eV": 0.94}, "shares_at_the_fermi_level_percent": {"Ru 4d": 36, "Mo 4d": 35, "Sc 3d": 13, "the rest": 16}, "states_at_the_fermi_level_per_eV_per_atom_of_its_element": {"Sc 3d": 0.14, "Mo 4d": 0.78, "Ru 4d": 0.27}}, "ground_state": {"method": "r²SCAN", "program": "our DFT code", "energy_above_hull_meV_per_atom": 22, "magnetic_order": "none"}, "notes_on_the_results": {"notes": ["Within 1.5 eV of the Fermi level the density of states, per eV and atom and averaged over about 0.1 eV, is highest (1.61) at +0.75 eV. Within 1.5 eV of the Fermi level it is lowest (0.31) at −0.25 eV."]}, "run_times": {"this_property": ["Our DFT code, r²SCAN single point with density of states (6 atoms, 704 k-points, 5,376-point k-mesh for the density of states): 22 s on 16 vCPUs (AMD EPYC)."]}}